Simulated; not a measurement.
{"formula": "PbI2", "space_group": "P-3m1", "property": "Seebeck coefficient against doping and temperature", "of": {"carriers": "electrons"}, "method": {"name": "Boltzmann equation at a constant relaxation time, on HSE06's bands with spin–orbit coupling, as our own script fitted them to its levels and r²SCAN's", "program": "The DFT code and BoltzTraP2 26.3.1", "known_error": "In our only tests with gaps over 1 eV in r²SCAN, on three oxides and TiCoSb, whose gaps reach 2.2 eV, it fell short of all 14 measured coefficients, typically by a third."}, "notes": ["BoltzTraP2 interpolated the bands from 103 k-points that symmetry leaves distinct, and misses further points near the edges by about 1 meV.", "Each mass is that of one parabolic band with as many electrons and the same conductivity or Seebeck coefficient.", "While one sign of carrier conducts, the coefficient depends on how the relaxation time changes with energy, and not on its length. The second set of values has scattering in proportion to the density of states, which in doped crystals missed measurements by more, nearly always falling short, and sometimes had the wrong sign.", "The highest power factor is sought among the dopings of 10¹⁷ to 10²¹ per cm³ that give the coefficient the carriers' own sign, and leave the Fermi level within 0.5 eV of the gap.", "Doping only moves the Fermi level in the static crystal's bands, which is crude at 10²¹ per cm³. Phonon drag and polarons are left out, and whether the crystal can be so doped or so heated isn't calculated.", "The remaining notes are on the crystal's structure and ground state.", "Without spin–orbit coupling, the gap in r²SCAN+rVV10 of a halide of Tl or Pb is typically about 10% too narrow.", "With spin–orbit coupling a gap in r²SCAN+rVV10 is usually too narrow, so it needn't be nearer the real one than the gap without."], "caution": "Some of these results are doubtful; see the notes after them.", "structure": {"cell": {"a": 4.56, "c": 7.053}, "sites": [["Pb", "1a", 0, 0, 0], ["I", "2d", "1/3", "2/3", 0.2667]], "relaxed_in": "r²SCAN+rVV10", "starting_structure": "a measured one from the Crystallography Open Database"}, "values": {"net_doping_per_cm3": [1e+18, 1e+19, 1e+20, 1e+21], "seebeck_coefficient_microvolt_per_K": {"300 K": [-400, -212, -80, -19], "600 K": [-507, -312, -144, -38], "900 K": [-570, -373, -191, -58]}, "seebeck_coefficient_with_scattering_by_density_of_states_microvolt_per_K": {"300 K": [-335, -151, -24, -4], "600 K": [-430, -236, -75, -11], "900 K": [-492, -296, -120, -19]}, "seebeck_coefficient_by_axis_microvolt_per_K": {"a": {"300 K": [-401, -213, -82, -17], "600 K": [-509, -315, -146, -35], "900 K": [-572, -375, -192, -54]}, "c": {"300 K": [-380, -189, -29, -86], "600 K": [-454, -258, -72, -141], "900 K": [-518, -322, -149, -174]}}, "conductivity_over_relaxation_time_1e18_per_ohm_m_s": {"300 K": [0.077, 0.75, 6.1, 32], "600 K": [0.064, 0.63, 5.4, 32], "900 K": [0.054, 0.53, 4.9, 31]}, "conductivity_over_relaxation_time_by_axis_1e18_per_ohm_m_s": {"a": {"300 K": [0.11, 1.1, 8.8, 47], "600 K": [0.092, 0.9, 7.9, 46], "900 K": [0.078, 0.78, 7.1, 44]}, "c": {"300 K": [0.013, 0.12, 0.66, 2.2], "600 K": [0.0082, 0.078, 0.47, 2.6], "900 K": [0.0053, 0.051, 0.37, 3.2]}}, "fermi_level_above_the_conduction_band_bottom_eV": {"300 K": [-0.05, 0.02, 0.13, 0.45], "600 K": [-0.17, -0.05, 0.11, 0.44], "900 K": [-0.32, -0.14, 0.07, 0.43]}, "conductivity_mass_in_electron_masses": {"300 K": [0.37, 0.38, 0.46, 0.88], "600 K": [0.44, 0.45, 0.52, 0.89], "900 K": [0.52, 0.53, 0.58, 0.92]}, "seebeck_mass_in_electron_masses": {"300 K": [0.48, 0.49, 0.6, 0.62], "600 K": [0.55, 0.56, 0.62, 0.63], "900 K": [0.6, 0.61, 0.64, 0.65]}, "highest_power_factor_over_relaxation_time_1e10_W_per_m_K2_s": {"300 K": 4.0, "600 K": 11, "900 K": 18}, "doping_at_that_power_factor_per_cm3": {"300 K": 4e+19, "600 K": 1e+20, "900 K": 2e+20}, "seebeck_coefficient_at_that_power_factor_microvolt_per_K": {"300 K": -115, "600 K": -137, "900 K": -154}, "gap_of_these_bands_eV": 2.04}, "ground_state": {"method": "r²SCAN+rVV10", "program": "dft", "energy_above_hull_meV_per_atom": 0, "magnetic_order": "none"}, "notes_on_the_results": {"notes": ["The bands are r²SCAN's, corrected by a fit to HSE06's own levels at 57 k-points. Near the edges the fit misses a point that is left out of it by about 1 meV, on average.", "The bands have a gap of 2.04 eV, against a gap of 1.75 eV in r²SCAN with spin–orbit coupling.", "Within 0.3 eV of their bottom, the conduction bands have minima at A (one valley). Valleys with a barrier of under 15 meV between them count as one.", "The values without an axis are for grains of all orientations side by side. It can conduct under 5% as well along c as it does at best, so the coefficient there is of little use."]}, "run_times": {"this_property": ["r²SCAN single point, 2 runs (3 atoms): 5 s (100 k-points) and 8 s (384 k-points) on 4 vCPUs (AMD EPYC).", "r²SCAN single point with band energies, 2 runs (3 atoms, 100 k-points): 5 s (bands at 7 k-points) and 8 s (bands at 68 k-points) on 4 vCPUs (AMD EPYC).", "r²SCAN+SOC single point with band energies, 4 runs (3 atoms, 100 k-points): from 10 s (bands at 9 k-points) to 20 s (bands at 71 k-points) on 4 vCPUs (Intel Xeon), summing to 64 s.", "Gaussian-process model of a hybrid's correction to the bands, 3 runs: 1 to 2 s each on 4 vCPUs (AMD EPYC), summing to 5 s.", "HSE06+SOC single point with band energies, 2 runs (3 atoms, 48 k-points, light settings): 71 s (bands at 20 k-points) and 95 s (bands at 28 k-points) on 16 vCPUs (Intel Xeon).", "BoltzTraP2, band interpolation and Boltzmann transport (3 atoms, 5 bands, 103 irreducible k-points): 7 s on 4 vCPUs (AMD EPYC).", "BoltzTraP2, band interpolation and search for valleys (3 atoms, 5 bands, 103 irreducible k-points): 4 s on 4 vCPUs (AMD EPYC).", "Together these used 51 vCPU-minutes."]}}